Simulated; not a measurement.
{"formula": "ScNi2B", "space_group": "P6_222", "property": "Bader charges", "method": {"name": "r²SCAN, with Bader's analysis of the density", "program": "our DFT code", "known_error": "In our tests on over 100 crystals, our DFT code's and VASP's mean charges of an element differed by 0.01 e in the median, and by about 0.3 e at most, in perchlorates, where our DFT code's match a calculation with all the electrons."}, "notes": ["A Bader charge is not an oxidation state: in a salt it's usually smaller, and in an alloy it also counts how the atoms share the space.", "Our own script averages the atoms' charges, and gives any maximum of the density on a bond between two like atoms of a non-metal or metalloid to those atoms.", "Electrons between the atoms, as in an electride, count as an atom's unless the density has a maximum there."], "caution": "The crystal's structure or ground state is in some doubt; see the notes after the results.", "values": {"mean_charges_e": {"Sc": 1.64, "Ni": -0.57, "B": -0.5}, "mean_basin_volumes_Å3": {"Sc": 10.3, "Ni": 14.2, "B": 9.5}}, "structure": {"cell": {"a": 4.847, "c": 7.1}, "sites": [["Sc", "3c", 0.5, 0, 0], ["Ni", "6i", 0.1428, 0.2856, 0], ["B", "3d", 0.5, 0, 0.5]], "relaxed_in": "r²SCAN", "starting_structure": "a calculated one from the Alexandria database"}, "ground_state": {"method": "r²SCAN", "program": "our DFT code", "energy_above_hull_meV_per_atom": 32, "magnetic_order": "none"}, "notes_on_the_results": {"notes": ["The remaining notes are on the crystal's structure and ground state.", "The ground state's bands, in r²SCAN, touch or overlap only slightly, and that functional can close a real gap."]}, "run_times": {"this_property": ["Our DFT code, r²SCAN single point with Bader charges (12 atoms, 700 k-points): 43 s on 4 vCPUs (AMD EPYC)."]}}